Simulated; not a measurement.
{"title": "Si (adatom) + Al (top layer) → Si (top layer) + Al (adatom), on AlAs(110), with its path", "sort": "an adatom's exchange into the top layer", "process": "epitaxy on AlAs from the vapour, or its doping, pretreatment or contamination", "equation": "Si (adatom) + Al (top layer) → Si (top layer) + Al (adatom)", "surface": "AlAs(110): unreconstructed, and the face of cleavage rather than the usual one of growth. It is clean. Before the step it holds one adatom, in the lowest place that was found outside the top layer. The displaced atom ends wherever the lowest path that was found leaves it, which needn't be its own lowest place.", "series": [{"series": "an adatom's exchange into the top layer, as the crystal changes (dopant: Si; its sublattice: cation sites; face: (110); cover: none)", "what_changes": "the crystal", "here": "AlAs"}, {"series": "an adatom's exchange into the top layer, as the dopant changes (its sublattice: cation sites; crystal: AlAs; face: (110); cover: none)", "what_changes": "the dopant", "here": "Si"}], "method": {"slab": "The slab has 5 atomic layers, and was built at the bulk's r²SCAN+rVV10 lattice constants. Its lowest layer is held, as is the underside's ending of H. The top's reconstruction and cover were chosen, and weren't tested against others. For this record DFT relaxed all but the 24 held atoms of the slab's 73 (Al₃₀SiAs₃₀H₁₂), in a periodic cell of 12.02 by 11.33 Å at 90° (1.36 nm²) that is 25 Å high.", "dft": "Plane-wave PAW DFT in our DFT code, with a cutoff of 510 eV (around which the plane waves fade out), a 2×2 mesh of k-points shifted from Γ by 0.5 and 0.5 of a step, Gaussian smearing of 0.02 eV and a dipole correction. Structures were converged on r²SCAN+rVV10's own forces, to 0.03 eV/Å unless a doubt says otherwise, by our optimiser, in which a learned potential only chooses the next point. Each energy is then a single point with a search for lower electronic states, magnetic ones included. The values in HSE06-D3(BJ), rev-vdW-DF2 and RPBE are such single points on r²SCAN+rVV10's structures, and not those methods' own minima or saddles. RPBE has no dispersion term, so can put a state that dispersion binds, as it does a large adsorbed molecule, far too high.", "search": "Paths were searched with the potential PET-MAD (PET-MAD-S 1.6, learned from r²SCAN without spin), with D3(BJ) added. It relaxed 30 chains of images to 6 given ends, and found 30 paths, repeats included. 2 of the lowest paths were then tried in DFT. The record gives one that runs downhill from the gas if there is one, and otherwise the lowest, preferring those without side reactions. Each saddle has a negative curvature in DFT, and was followed down on both sides. A lower path, or another reaction altogether, may exist.", "zero_point_terms": "They are harmonic, from the vibrations of 6 atoms at and around the reacting bonds, with all the others held. Each is for r²SCAN+rVV10's own states, and needn't suit a method whose value is between others.", "warnings": "The optimiser's points go through the program's interface for dynamics, which can warn of a trajectory's energy whenever the search jumps to an unrelated structure. A real change of electronic state at a given structure shows against its single point, and is then listed as a doubt."}, "known_errors": ["This sort of step hasn't been checked against measurements. Where 17 of our saddles' energies from the gas were set against experiments, mostly for small molecules on silicon and metals, r²SCAN+rVV10 was off by 0.38 eV on average (70% of their mean size), and too low in 16. On the same structures the error was 0.30 eV (55%) in rev-vdW-DF2, 0.28 eV (51%) in RPBE.", "In 94 random steps of this kind, a second search with two to four times the tries found a path more than 0.1 eV lower, or one with no barrier, in 6, where barriers averaged 1.0 eV. Six slower ones hadn't ended, and neither search can find a mechanism that wasn't among its routes.", "On our structures, mostly of non-metals, VASP's single points repeated 133 of r²SCAN+rVV10's barriers to 0.008 eV on average (1% of their mean size), and 159 reaction energies to 0.012 eV (1%). A finer k-mesh moved such values by under 0.01 eV on average (under 1%), and by 0.17 eV at most.", "Energies are electronic ones, extrapolated to no smearing, with no zero-point, thermal or entropy terms and no spin–orbit coupling. They hold for this slab and coverage, and the slab's size wasn't varied for this case."], "doubts": ["Some of these results are doubtful; see the notes after them."], "reacting_bonds": {"site_and_mechanism": "the Si adatom takes a top Al atom's place, and pushes it out onto the surface"}, "outcome": "Two saddles were found on the path.", "values": [{"quantity": "barrier", "definition": "The energy of saddle 2 less that of the surface before the step. It's the path's largest rise from a minimum to a later saddle.", "eV": {"r²SCAN+rVV10": 1.39, "HSE06-D3(BJ)": 1.41, "rev-vdW-DF2": 1.15, "RPBE": 1.09}, "agreement": "The slab's 3 methods with dispersion span 0.26 eV, or 19% of r²SCAN+rVV10's value.", "zero_point_term_to_add_eV": {"r²SCAN+rVV10": -0.02}}, {"quantity": "reverse barrier", "definition": "The energy of saddle 2 less that of the path's end. It's the largest such rise on the way back from the path's end.", "eV": {"r²SCAN+rVV10": 1.38, "HSE06-D3(BJ)": 1.41, "rev-vdW-DF2": 1.26, "RPBE": 1.21}, "agreement": "The slab's 3 methods with dispersion span 0.15 eV, or 11% of r²SCAN+rVV10's value.", "zero_point_term_to_add_eV": {"r²SCAN+rVV10": -0.02}}, {"quantity": "reaction energy", "definition": "The energy of the path's end less that of the surface before the step. It's negative where the step releases energy. The product is the minimum in which this path ends, and may not be the lowest.", "eV": {"r²SCAN+rVV10": 0.01, "HSE06-D3(BJ)": -0.01, "rev-vdW-DF2": -0.12, "RPBE": -0.12}, "agreement": "The slab's 3 methods with dispersion lie on both sides of zero, and span 0.13 eV.", "zero_point_term_to_add_eV": {"r²SCAN+rVV10": 0.0}}], "rate_constants": {"about": "log₁₀ of rates in s⁻¹ over one saddle at one site, by harmonic transition-state theory. Each takes its method's energies, and r²SCAN+rVV10's quantum vibrations of the atoms that the zero-point terms cover, with those under 50 cm⁻¹ raised to that. The spread is that of the methods with dispersion. It isn't the whole error, since tunnelling, other paths, anharmonic motion and the other atoms' entropy are left out. None is given where a barrier is too low for the theory, or from a molecule that the method binds by under 3kT. They haven't been checked against measurements, and aren't rates of growth or etching.", "tables": [{"of": "From the surface before the step over saddle 2.", "rates": [{"celsius": 400, "log10_per_second": {"r²SCAN+rVV10": 2.6, "HSE06-D3(BJ)": 2.5, "rev-vdW-DF2": 4.5, "RPBE": 4.9}, "spread_in_decades": 2.0}, {"celsius": 550, "log10_per_second": {"r²SCAN+rVV10": 4.5, "HSE06-D3(BJ)": 4.4, "rev-vdW-DF2": 6.0, "RPBE": 6.4}, "spread_in_decades": 1.6}, {"celsius": 700, "log10_per_second": {"r²SCAN+rVV10": 5.8, "HSE06-D3(BJ)": 5.8, "rev-vdW-DF2": 7.1, "RPBE": 7.4}, "spread_in_decades": 1.3}]}, {"of": "Backwards from the path's end over saddle 2.", "rates": [{"celsius": 400, "log10_per_second": {"r²SCAN+rVV10": 2.9, "HSE06-D3(BJ)": 2.7, "rev-vdW-DF2": 3.8, "RPBE": 4.2}, "spread_in_decades": 1.1}, {"celsius": 550, "log10_per_second": {"r²SCAN+rVV10": 4.8, "HSE06-D3(BJ)": 4.6, "rev-vdW-DF2": 5.5, "RPBE": 5.9}, "spread_in_decades": 0.9}, {"celsius": 700, "log10_per_second": {"r²SCAN+rVV10": 6.1, "HSE06-D3(BJ)": 5.9, "rev-vdW-DF2": 6.7, "RPBE": 7.0}, "spread_in_decades": 0.8}]}]}, "states": {"about": "All of these are r²SCAN+rVV10's, unless a key names another method. An atom's number is its place in the cell, and a bonded neighbour is any atom within about 1.3 times the sum of the covalent radii, which at a saddle can be a mere contact. Energies count from the surface before the step, with any arriving gas far away. An imaginary wavenumber is from DFT's curvature along a direction that the optimiser's model gave, so its size is a lower limit. A slab's gap and edges are those of the whole thin slab at its k-points, surface states and underside included, so they aren't the material's own. Those points omit Γ, so they can overstate even the slab's gap, and serve only to compare states. The dipole is the whole cell's, and is positive where its positive end is on top.", "in_order": [{"state": "the surface before the step", "is": "a minimum", "energy_eV": 0.0, "bonded_neighbours_Å": {"Al8": "As5 2.43, As20 2.45, As4 2.51, Si73 2.50", "Si73": "As4 2.42, Al8 2.50, Al7 2.51"}, "bader_charges_e": {"Al8": 1.98, "Si73": -0.4}, "gap_eV": {"r²SCAN+rVV10": 1.28, "HSE06-D3(BJ)": 1.74}, "band_edges_from_the_vacuum_eV": {"r²SCAN+rVV10": {"highest_filled": -5.45, "lowest_empty": -4.17}, "HSE06-D3(BJ)": {"highest_filled": -5.65, "lowest_empty": -3.91}}, "dipole_e_Å": 0.12}, {"state": "the path's start", "is": "a minimum", "energy_eV": 0.0}, {"state": "saddle 1", "is": "a saddle", "energy_eV": 0.99, "imaginary_wavenumber_per_cm": 93, "bonded_neighbours_Å": {"Al8": "Si73 2.36, As20 2.39, As5 2.47, As4 2.81", "Si73": "Al8 2.36, As4 2.47"}, "bader_charges_e": {"Al8": 1.89, "Si73": -0.23}, "gap_eV": {"r²SCAN+rVV10": 0.83, "HSE06-D3(BJ)": 1.17}, "dipole_e_Å": 0.04, "other_bonds_since_the_reactants": "Al7–Si73 parted"}, {"state": "intermediate 1", "is": "a minimum", "energy_eV": 0.83, "other_bonds_since_the_reactants": "As5–Si73 formed, and Al7–Si73 parted"}, {"state": "saddle 2", "is": "a saddle", "energy_eV": 1.39, "imaginary_wavenumber_per_cm": 77, "bonded_neighbours_Å": {"Al8": "Si73 2.51, As20 2.53, As10 2.71", "Si73": "As5 2.41, As4 2.43, Al8 2.51"}, "bader_charges_e": {"Al8": 1.28, "Si73": 0.2}, "gap_eV": {"r²SCAN+rVV10": 0.87, "HSE06-D3(BJ)": 1.14}, "dipole_e_Å": 0.04, "other_bonds_since_the_reactants": "As5–Si73 and Al8–As10 formed, and As4–Al8, As5–Al8 and Al7–Si73 parted"}, {"state": "the path's end", "is": "a minimum", "energy_eV": 0.01, "bonded_neighbours_Å": {"Al8": "Si73 2.56, Al7 2.67, As10 2.73", "Si73": "As4 2.38, As20 2.41, As5 2.44, Al8 2.56"}, "bader_charges_e": {"Al8": 0.71, "Si73": 0.37}, "gap_eV": {"r²SCAN+rVV10": 1.51, "HSE06-D3(BJ)": 1.84}, "dipole_e_Å": 0.15, "other_bonds_since_the_reactants": "As5–Si73, Al7–Al8, Al8–As10 and As20–Si73 formed, and As4–Al8, As5–Al8, Al7–Si73 and Al8–As20 parted"}]}, "structures": {"about": "Positions in Å of the reacting groups and the atoms that hold them, with the vacuum along +z. The slab is periodic in its plane, so two bonded atoms may be printed a cell apart. The minima and saddles are r²SCAN+rVV10's.", "the path's start": "As4 2.00 3.98 15.28; As5 6.01 4.03 15.59; Al7 -0.05 5.41 15.11; Al8 4.06 5.40 15.10; As10 2.00 9.62 15.48; As20 4.02 7.02 13.27; Si73 2.01 6.16 16.32", "saddle 1": "As4 1.91 3.85 15.58; As5 5.94 3.99 15.50; Al7 -0.05 5.16 14.92; Al8 4.08 5.54 15.02; As10 2.00 9.67 15.52; As20 3.99 7.07 13.18; Si73 3.36 5.02 17.20", "saddle 2": "As4 1.91 3.66 15.63; As5 5.88 4.05 15.49; Al7 0.08 5.08 14.93; Al8 2.65 6.96 15.41; As10 2.08 9.61 15.32; As20 3.97 7.08 13.26; Si73 3.82 4.96 16.36", "the path's end": "As4 2.09 4.02 15.35; As5 5.85 4.22 15.55; Al7 0.08 5.46 15.23; Al8 1.99 7.02 16.23; As10 2.04 9.62 15.38; As20 4.00 6.96 13.23; Si73 3.87 5.60 15.22"}, "notes_on_the_results": {"doubts": ["The single point of saddle 1 has a force of 0.13 eV/Å, where the run that made its structure had 0.02."]}, "run_times": ["relaxations with the learned potential PET-MAD and D3(BJ), 5 runs (73 atoms): 32 to 62 s each on 8 vCPUs (AMD EPYC).", "r²SCAN+rVV10 relaxation in our DFT code, with the learned potential PET-MAD choosing the steps, 5 runs (73 atoms): 57 to 212 s each on 16 vCPUs (AMD EPYC, Intel Xeon).", "r²SCAN+rVV10 single point in our DFT code, with a search for lower electronic states, 10 runs (73 atoms): 158 to 414 s each on 16 vCPUs (AMD EPYC, Intel Xeon).", "search for the step's paths with the learned potential PET-MAD and D3(BJ) (73 atoms): 1,084 s on 16 vCPUs (Intel Xeon).", "r²SCAN+rVV10 search for saddles and their ends in our DFT code, with the learned potential PET-MAD choosing the steps (73 atoms): 3,043 s on 16 vCPUs (AMD EPYC).", "rev-vdW-DF2 single point in our DFT code, with a search for lower electronic states (73 atoms): 82 s on 16 vCPUs (AMD EPYC).", "RPBE single point in our DFT code, with a search for lower electronic states (73 atoms): 72 s on 16 vCPUs (AMD EPYC).", "HSE06-D3(BJ) single point in our DFT code, with a search for lower electronic states (73 atoms): 16 s on one H200.", "rev-vdW-DF2 single points on 3 structures in our DFT code, with a search for lower electronic states (73 atoms): 260 s on 16 vCPUs (AMD EPYC).", "RPBE single points on 3 structures in our DFT code, with a search for lower electronic states (73 atoms): 263 s on 16 vCPUs (AMD EPYC).", "HSE06-D3(BJ) single points on 3 structures in our DFT code, with a search for lower electronic states (73 atoms): 53 s on one H200.", "r²SCAN+rVV10 force constants by finite differences in our DFT code, 4 runs (73 atoms): 497 to 544 s each on 16 vCPUs (AMD EPYC)."]}